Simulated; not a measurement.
{"formula": "Mn2Am2O7", "space_group": "Fd-3m", "property": "band gap", "method": {"name": "HSE06, without phonons or spin–orbit coupling", "program": "dft"}, "notes": ["HSE06 exaggerates a metal's splitting of the spins, and can make a half-metal of one that really has no such gap, or no moments.", "The calculation keeps the crystal's symmetry, so it could miss a gap that needs orbitals or charges to order, or atoms to pair.", "The remaining notes are on the crystal's structure and ground state.", "Nearly all the compounds of Am from which the hull is built are copies of like elements' compounds, so a missing competing phase is likelier than usual.", "A partly filled 5f shell has several states in r²SCAN, and a calculation can end in one that is up to 0.1 eV per atom above the lowest, with another gap and another ranking of the magnetic orders. In our tests against measurement, r²SCAN bound trivalent americium too weakly, by about 0.8 eV for each Am atom, and tetravalent by 0.4. So it can make americium divalent where it really isn't.", "The ground state's moments on americium are the spins alone, without the orbital moments that spin–orbit coupling brings. In trivalent americium, the usual kind, the orbital moment cancels the spin, so americium may really have no moment.", "r²SCAN puts the filled 5f levels of americium too high and the empty ones too low, which can close a gap, and then makes its magnetic order unreliable.", "r²SCAN+U can choose the wrong magnetic order, or give one to a crystal that really has none."], "caution": "Some of these results are doubtful; see the notes after them.", "structure": {"origin_choice": 2, "cell": {"a": 10.127}, "sites": [["Mn", "16c", 0, 0, 0], ["Am", "16d", 0.5, 0.5, 0.5], ["O", "8b", 0.375, 0.375, 0.375], ["O", "48f", 0.332, 0.125, 0.125]], "relaxed_in": "r²SCAN+U (U = 1.7 eV on Mn)", "starting_structure": "a guess, made by putting other elements into another crystal's structure, with its cell estimated from like compounds, by learned potentials and a fit to DFT's volumes"}, "values": {"band_gap_eV": 0.0, "gap_of_one_spin_eV": 4.44, "sizes_of_the_largest_moments_within_atomic_spheres_μB": {"Am": 5.19, "Mn": 2.96}}, "ground_state": {"method": "r²SCAN+U", "program": "dft", "energy_above_hull_meV_per_atom": 46, "band_gap_eV": 0.0, "band_gap_with_spin_orbit_eV": 0.0, "magnetic_order": "ferromagnetic"}, "notes_on_the_results": {"notes": ["It is a half-metal in HSE06: the minority spin has a gap of 4.44 eV, with the Fermi level about 2.6 eV above the gap's lower edge.", "In r²SCAN+U it is a half-metal too.", "The remaining notes are on the crystal's structure and ground state.", "The Mn ions lie on a symmetry axis and, by a rough count from the net moment, may have their d level partly filled, and no run started from a Jahn–Teller distortion that alternates from ion to ion. So r²SCAN+U could have missed a gap that needs such a distortion, or an order of the orbitals or charges.", "The crystal comes out as a metal with its U, which suits insulators: a U favours moments, and an order of charges or orbitals that would open a gap can be missed."], "on_the_method": {"known_error": "In our tests HSE06 and r²SCAN disagreed on which magnets are half-metals, as on Co₂MnSi and Co₂FeSi, and we have no test of one spin's gap against measurement."}}, "run_times": {"this_property": ["HSE06 single point with band energies, 4 runs (22 atoms, 4×4×4 k-mesh, bands at 5 k-points, spin-polarised): 4.3 to 89 min each on 16 vCPUs, summing to 2.0 h.", "PBEsol+U single point, 7 runs (22 atoms, 2×2×2 k-mesh, spin-polarised): 13 to 40 s each on 4 vCPUs (Intel Xeon), summing to 2.8 min.", "PBEsol+U search for the lowest filling of the orbitals (22 atoms, 2×2×2 k-mesh, spin-polarised, light settings): 62 s on 4 vCPUs (Intel Xeon).", "Together these used 33 vCPU-hours."]}}